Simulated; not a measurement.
{"formula": "SnF4", "space_group": "I4_1/a", "property": "Mössbauer parameters", "of": {"nucleus": "119Sn"}, "method": {"name": "r²SCAN", "program": "dft", "known_error": "In our tests its isomer shifts missed 27 measured ones by 0.12 mm/s on average, and its splittings were typically a quarter off, and too large for tin(II)."}, "notes": ["The parameters are for atoms at rest. Velocities are for the γ ray of 23.87 keV. The splitting has the sign of eQVzz, for the excited level's tabulated quadrupole moment Q of −132 mb (Stone, IAEA, INDC(NDS)-0833, 2021).", "The isomer shift is against CaSnO₃ or SnO₂, from the density at the nucleus by a straight line that is fitted to the measured shifts of 27 sites. How well it ranks similar crystals hasn't been tested.", "Spin–orbit coupling is left out, which can move the gradients at and beside Sn. In our tests it moved some heavy elements' by next to nothing, and Bi's in Bi₂Se₃ by over half.", "The remaining notes are on the crystal's structure and ground state.", "The gap of a halide in r²SCAN is typically 25 to 35% too narrow, by our tests."], "structure": {"origin_choice": 2, "cell": {"a": 4.906, "c": 9.774}, "sites": [["Sn", "4a", 0, 0.25, 0.125], ["F", "16f", 0.1718, 0.0465, 0.3019]], "relaxed_in": "r²SCAN", "starting_structure": "a calculated one from the Alexandria database"}, "values": {"sites": {"Sn": {"isomer_shift_mm_per_s": -0.37, "quadrupole_splitting_mm_per_s": -0.31, "Vzz_1e21_V_per_m2": 3.72, "asymmetry": 0, "Vzz_axis": "along c"}}}, "ground_state": {"method": "r²SCAN", "program": "dft", "energy_above_hull_meV_per_atom": 21, "magnetic_order": "none"}, "notes_on_the_results": {"notes": ["By Löwdin's projections, Sn's valence shell holds 0.73 s and 1.22 p electrons, of which the p orbital along the axis of Vzz holds 0.42 electrons, and the two across it 0.40 each on average. These counts move charge from anions to cations, so they compare only between sites with like neighbours, and to about 0.03 electron. In our tests an imbalance of under 0.2 electron followed the gradient poorly. In a few test crystals an s electron was worth about +3.6 mm/s of shift, and a p electron −0.4.", "The remaining notes are on the crystal's structure and ground state.", "The crystal's relaxation began in space group C2/c with 10 atoms in the primitive cell, and ended within 0.03 Å of the higher symmetry of space group I4_1/a.", "The crystal lies 21 meV per atom above another structure of this formula, a measured one (COD 1528582) in space group I4/mmm."]}, "run_times": {"this_property": ["r²SCAN single point with electric field gradients (10 atoms, 320 k-points): 13 s on 4 vCPUs (Intel Xeon).", "r²SCAN single point (10 atoms, 320 k-points): 19 s on 4 vCPUs (Intel Xeon).", "Together these used 2.1 vCPU-minutes."]}}